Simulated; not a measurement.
{"formula": "InGa2Sb3", "space_group": "Cc", "property": "point defect", "of": {"defect": "C on Sb's site", "site": ["Sb", "4a", 0.3652, 0.4079, 0.1119]}, "method": {"name": "r²SCAN+rVV10 supercell at one k-point, searched from several starting structures in PBEsol, corrected for its size, and set against HSE06's band edges", "program": "VASP 6.6.1, with our DFT code for the band edges and the permittivity, and pydefect 0.10.1 for the correction", "known_error": "Twenty-four acceptors' levels were 0.26 eV from measured ones on average, and mostly too deep; formation energies were 0.5 eV off for Schottky and Frenkel pairs, nearly all in halides, and a like calculation of neutral oxygen vacancies was 0.8 eV off."}, "notes": ["Only the nearest neighbours are listed, so longer bonds may be left out.", "The remaining notes are on the crystal's structure and ground state.", "The ground state's two gaps alone don't show whether spin–orbit coupling has inverted the bands.", "With spin–orbit coupling a gap in r²SCAN+rVV10 is usually too narrow, unless the bands are inverted, so it needn't be nearer the real one than the gap without."], "caution": "Some of these results are doubtful; see the notes after them.", "structure": {"cell": {"a": 7.64, "b": 13.249, "c": 7.629, "beta": 109.3}, "sites": [["In", "4a", 0, 0.0855, 0], ["Ga", "4a", 0.0002, 0.4168, -0.0002], ["Ga", "4a", 0.4995, 0.246, 0.9993], ["Sb", "4a", 0.3652, 0.4079, 0.1119], ["Sb", "4a", 0.3684, 0.2412, 0.6294], ["Sb", "4a", 0.3898, 0.0817, 0.1312]], "relaxed_in": "r²SCAN+rVV10", "starting_structure": "a calculated one from the Alexandria database"}, "values": {"host_band_gap_eV": 0.64, "stable_charges": [0, -1], "transition_levels": [{"charges": "0/-1", "above_valence_band_eV": 0.01, "below_conduction_band_eV": 0.63, "kind": "shallow acceptor"}], "formation_energy_with_fermi_level_at_valence_band_top_eV": {"0": 2.41, "-1": 2.42}, "formation_energy_with_fermi_level_in_mid_gap_eV": 2.1, "growth_for_these_energies": {"favours_the_defect": "most", "chemical_potentials_from_elements_at_0_K_eV": {"C": 0.0, "Sb": -0.4}, "in_equilibrium_with": ["the phases into which the crystal would decompose, in its place", "elemental C", "elemental In", "solid InSb from the Materials Project"]}}, "ground_state": {"method": "r²SCAN+rVV10", "program": "our DFT code", "energy_above_hull_meV_per_atom": 7, "magnetic_order": "none"}, "notes_on_the_results": {"notes": ["Charges from +1 to −1 were calculated, in a supercell of 48 atoms whose images lie 11.7 Å apart. There, at one mean-value k-point, away from Γ, VASP relaxed nine defect structures with PBEsol, and then, with r²SCAN+rVV10, the best at each charge that the defect held. A relaxation stops, often at its first step in the second functional, once it is predicted to gain under 4 meV more in the first or 8 meV in the second, and that gain is counted. One that runs out of steps may have up to 50 meV left. The size correction (after Kumagai and Oba) uses a static permittivity of 14.4 to 15.1 by axis, from our DFT code's perturbation theory with r²SCAN. That functional gives this crystal a direct gap of only 0.32 eV, so the permittivity is a rough one, from a coarse k-mesh that avoids the points of high symmetry. Of three sites it is on the one that is lowest at a charge of −1, by 0.08 and 0.09 eV in PBEsol. Its other charges were started only there, and on another site its levels may differ.", "Aligned by the mean electrostatic potential, HSE06's valence-band top lies 0.14 eV below r²SCAN+rVV10's, and its conduction-band bottom 0.20 eV above r²SCAN+rVV10's, whose gap is 0.31 eV with the supercell's settings. These values leave out spin–orbit coupling, which narrows the ground state's gap by 0.22 eV. Unless it is said below, a deep level stays put while those edges move, so its depth changes by that edge's shift.", "The level (0/−1) is shallow: no deeper state of its hole was found by a search that began in PBEsol, and a hydrogen-like model with a calculated band mass of 0.24 free-electron masses binds it by roughly 0.015 eV.", "At a charge of −1, it has 2 Ga at 2.04 Å and 2 In at 2.26 to 2.29 Å, where Sb had 2 Ga at 2.64 Å and 2 In at 2.80 Å.", "These energies put the crystal 7 meV per atom above its competing phases of other formulas, which is within the functional's error, so it is taken as level with them, which narrows the chemical potentials' range or fixes them.", "The remaining notes are on the crystal's structure and ground state.", "In r²SCAN+rVV10, a gap as narrow as this crystal's is often half the real one, or less."]}, "run_times": {"this_property": ["Our DFT code, r²SCAN single point, 2 runs (12 atoms): 6 s (3×3×3 k-mesh) and 38 s (5×5×5 k-mesh) on 4 vCPUs.", "Our DFT code, r²SCAN single point with band energies, 4 runs (12 atoms, 4×4×4 k-mesh): from 13 s (bands at 4 k-points) to 68 s (bands at 94 k-points) on 4 vCPUs, summing to 1.9 min.", "Our DFT code, HSE06 single point with band energies (12 atoms, 36 k-points, bands at 1 k-point): 3.6 min on 16 vCPUs (Intel Xeon).", "Our DFT code, r²SCAN DFPT permittivity and Born charges with their ground state (12 atoms, 3×3×3 k-mesh): 8.5 min on 4 vCPUs (AMD EPYC 9R45).", "Our DFT code, r²SCAN DFPT Γ-point phonons with their ground state (12 atoms, 3×3×3 k-mesh): 3.0 min on one H100 GPU.", "pydefect, finite-size charge corrections, 8 runs: 2 to 3 s each on 4 vCPUs (AMD EPYC), summing to 17 s.", "Its runs, timed or not, include those on the perfect crystal, and any on an element, but not those behind its hull of competing phases."]}}